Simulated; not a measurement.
{"formula": "Ba2Pd4In3Sb", "space_group": "P-4m2", "property": "relaxed structure and formation energy", "method": {"name": "r²SCAN", "program": "dft", "known_error": "On alloys and other crystals with few anions or none in our tests, it missed measured formation enthalpies by 0.05 eV per atom and volumes by 1.5% on average. Its competing phases and elements may have used any of our builds. Put on one zero, their energies agreed within 0.13 meV per atom in nine of ten, but about one magnetic run in fifty ended in another state."}, "notes": ["A learned potential took the relaxation's first steps, and DFT finished it. No distortion of lower symmetry was looked for, except any that an order of spins or orbitals brings, so the crystal may be unstable against one.", "The values with spin–orbit coupling rest on a further run, with no atom moved. All the others leave it out.", "The hull is built from a list of measured and predicted phases of these elements, in the same method. Most of those were relaxed by a learned potential and then loosely by DFT, which in a few left the potential's cell as it was.", "In our tests the cohesive energies of 22 transition metals missed by 0.4 eV per atom on average, and a compound carries its elements' errors in proportion.", "The states at the Fermi level are averaged over about 0.1 eV.", "A label such as Pd1 counts that element's sites, in the structure's order.", "Our list of phases has no other structure of this formula, so none was compared."], "structure": {"cell": {"a": 4.838, "c": 10.556}, "sites": [["Ba", "2g", 0, 0.5, 0.2422], ["Pd", "1a", 0, 0, 0], ["Pd", "1b", 0.5, 0.5, 0], ["Pd", "2g", 0, 0.5, 0.6226], ["In", "1c", 0.5, 0.5, 0.5], ["In", "2g", 0, 0.5, 0.8829], ["Sb", "1d", 0, 0, 0.5]], "relaxed_in": "r²SCAN", "before_relaxation": {"source": "a calculated one from the Alexandria database", "space_group": "P-4m2", "cell": {"a": 4.874, "c": 10.653}, "sites": [["Ba", "2g", 0, 0.5, 0.2426], ["Pd", "1a", 0, 0, 0], ["Pd", "1b", 0.5, 0.5, 0], ["Pd", "2g", 0, 0.5, 0.623], ["In", "1c", 0.5, 0.5, 0.5], ["In", "2g", 0, 0.5, 0.8816], ["Sb", "1d", 0, 0, 0.5]]}}, "values": {"formation_energy_eV_per_atom": -0.723, "energy_above_hull_meV_per_atom": 79, "cohesive_energy_eV_per_atom": 3.74, "band_gap_eV": 0.0, "states_at_fermi_level_per_eV_per_atom": 0.42, "unenhanced_sommerfeld_coefficient_mJ_per_K2_per_mol_of_atoms": 1.0, "density_g_per_cm3": 7.84, "volume_Å3_per_atom": 24.7, "magnetic_order": "none", "formation_energy_with_spin_orbit_eV_per_atom": -0.721, "band_gap_with_spin_orbit_eV": 0.0, "states_at_fermi_level_with_spin_orbit_per_eV_per_atom": 0.43, "dimensions_of_bonding": 3, "is_polar": false, "nearest_neighbours_Å": {"Pd–In": 2.72, "Pd–Sb": 2.74, "Ba–Pd": 3.52}, "neighbours": {"Ba": "8 Pd (4 at 3.52 and 4 at 3.71 Å), 7 In (2 at 3.64, 4 at 3.67 and 1 at 3.79 Å) and 2 Sb at 3.64 Å", "Pd1 and Pd2": "4 In at 2.72 Å, 4 Pd at 3.42 Å and 4 Ba at 3.52 Å", "Pd3": "3 In (2 at 2.74 and 1 at 2.75 Å), 2 Sb at 2.74 Å and 4 Ba at 3.71 Å", "In1": "4 Pd at 2.74 Å, 4 Sb at 3.42 Å and 4 Ba at 3.64 Å", "In2": "5 Pd (4 at 2.72 and 1 at 2.75 Å) and 5 Ba (4 at 3.67 and 1 at 3.79 Å)", "Sb": "4 Pd at 2.74 Å, 4 In at 3.42 Å and 4 Ba at 3.64 Å"}, "lowest_mixture_of_other_formulas": [{"formula": "BaPd3In2", "space_group": "P6mm", "share_of_atoms": 0.45, "formation_energy_eV_per_atom": -0.707, "structure_is_from": "our own calculations"}, {"formula": "Pd13In9", "space_group": "P-3m1", "share_of_atoms": 0.236, "formation_energy_eV_per_atom": -0.588, "structure_is_by_analogy": true}, {"formula": "Ba5Sb4", "space_group": "Cmce", "share_of_atoms": 0.225, "formation_energy_eV_per_atom": -1.313, "structure_is_from": "the Materials Project"}, {"formula": "Pd2In3", "space_group": "P-3m1", "share_of_atoms": 0.089, "formation_energy_eV_per_atom": -0.556, "structure_is_from": "the Materials Project"}], "energy_above_that_mixture_meV_per_atom": 79}, "notes_on_the_results": {"notes": ["The formation energy is relative to bcc Ba, fcc Pd (ferromagnetic in r²SCAN, unlike the real metal; the moments lower that metal by about 10 meV per Pd atom), tetragonal In and rhombohedral Sb.", "No lower state came from starting with parallel or opposed spins."]}, "run_times": {"relaxation_and_ground_state": ["The learned potential PET-MAD, first guess at the structure, which DFT may not use (10 atoms): 13 s on 4 vCPUs (AMD EPYC).", "r²SCAN single point, 10 runs: from 12 s (10 atoms, 128 k-points, light settings) to 32 s (20 atoms, 64 k-points, spin-polarised, light settings) on 4 vCPUs (AMD EPYC), summing to 3.9 min.", "r²SCAN single point (20 atoms, 64 k-points, spin-polarised, light settings): 18 s on 16 vCPUs (AMD EPYC).", "r²SCAN relaxation (10 atoms, 192 k-points, 4 steps): 11 s on 16 vCPUs (AMD EPYC).", "r²SCAN single point with band energies (10 atoms, 192 k-points, bands at 93 k-points): 15 s on 16 vCPUs (AMD EPYC).", "r²SCAN single point with density of states (10 atoms, 72 k-points, 576-point k-mesh for the density of states): 27 s on 4 vCPUs (AMD EPYC).", "r²SCAN+SOC single point with density of states (10 atoms, 72 k-points, 576-point k-mesh for the density of states): 38 s on 16 vCPUs (AMD EPYC).", "Together these used 40 vCPU-minutes."]}}